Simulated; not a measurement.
{"formula": "Ba2Pd6BiP", "space_group": "Pmmn", "property": "relaxed structure and formation energy", "method": {"name": "r²SCAN", "program": "our DFT code", "known_error": "On compounds other than oxides and halides in our tests, it missed measured formation enthalpies by 0.06 eV per atom and volumes by 1.6% on average. Its competing phases and elements may have used any of our builds. Put on one zero, their energies agreed within 0.13 meV per atom in nine of ten, but about one magnetic run in fifty ended in another state."}, "notes": ["A learned potential took the relaxation's first steps, and DFT finished it. No distortion of lower symmetry was looked for, except any that an order of spins or orbitals brings, so the crystal may be unstable against one.", "The values with spin–orbit coupling rest on a further run, with no atom moved. All the others leave it out. In our tests on six compounds, our DFT code and VASP differed by 0.01 eV per atom on average in the coupling's effect on the formation energy.", "The hull is built from a list of measured and predicted phases of these elements, in the same method. Most of those were relaxed by a learned potential and then loosely by DFT, which in a few left the potential's cell as it was.", "In our tests the cohesive energies of 22 transition metals missed by 0.4 eV per atom on average, and a compound carries its elements' errors in proportion.", "Without spin–orbit coupling, which lowers free atoms of Tl, Pb, Bi and Po, the cohesive energy is too high.", "The states at the Fermi level are averaged over about 0.1 eV.", "A label such as Pd1 counts that element's sites, in the structure's order.", "Our list of phases has no other structure of this formula, so none was compared."], "structure": {"origin_choice": 2, "cell": {"a": 6.749, "b": 9.094, "c": 7.357}, "sites": [["Ba", "4e", 0.25, 0.5243, 0.2158], ["Pd", "4e", 0.25, 0.5018, 0.6576], ["Pd", "4f", 0.0465, 0.25, 0.5179], ["Pd", "4f", 0.5438, 0.25, 0.119], ["Bi", "2a", 0.25, 0.25, 0.8613], ["P", "2b", 0.25, 0.75, 0.6271]], "relaxed_in": "r²SCAN", "before_relaxation": {"source": "a calculated one from the Alexandria database", "space_group": "Pmmn", "origin_choice": 2, "cell": {"a": 6.819, "b": 9.187, "c": 7.391}, "sites": [["Ba", "4e", 0.25, 0.5243, 0.2156], ["Pd", "4e", 0.25, 0.5021, 0.6583], ["Pd", "4f", 0.0465, 0.25, 0.5161], ["Pd", "4f", 0.544, 0.25, 0.1168], ["Bi", "2a", 0.25, 0.25, 0.8606], ["P", "2b", 0.25, 0.75, 0.6287]]}}, "values": {"formation_energy_eV_per_atom": -0.676, "energy_above_hull_meV_per_atom": 32, "cohesive_energy_eV_per_atom": 4.11, "band_gap_eV": 0.0, "states_at_fermi_level_per_eV_per_atom": 0.45, "unenhanced_sommerfeld_coefficient_mJ_per_K2_per_mol_of_atoms": 1.07, "density_g_per_cm3": 8.48, "volume_Å3_per_atom": 22.58, "magnetic_order": "none", "formation_energy_with_spin_orbit_eV_per_atom": -0.664, "band_gap_with_spin_orbit_eV": 0.0, "states_at_fermi_level_with_spin_orbit_per_eV_per_atom": 0.44, "dimensions_of_bonding": 3, "is_polar": false, "nearest_neighbours_Å": {"Pd–P": 2.27, "Pd–Bi": 2.74, "Ba–Pd": 3.26}, "neighbours": {"Ba": "11 Pd at 3.26 to 3.61 Å and 1 Bi at 3.61 Å [2 more Bi at 3.99 Å]", "Pd1": "1 P at 2.27 Å, 1 Bi at 2.74 Å, 4 Pd (2 at 2.86 and 2 at 3.12 Å) and 3 Ba (1 at 3.26 and 2 at 3.51 Å) [2 more Pd at 3.28 Å]", "Pd2": "1 P at 2.27 Å, 6 Pd at 2.75 to 3.28 Å, 1 Bi at 2.88 Å and 4 Ba (2 at 3.47 and 2 at 3.61 Å)", "Pd3": "1 P at 2.33 Å, 1 Bi at 2.74 Å, 4 Pd (1 at 2.78, 1 at 3.00 and 2 at 3.12 Å) and 4 Ba (2 at 3.27 and 2 at 3.49 Å)", "Bi": "6 Pd (4 at 2.74 and 2 at 2.88 Å) and 2 Ba at 3.61 Å [4 more Ba at 3.99 Å]", "P": "6 Pd (4 at 2.27 and 2 at 2.33 Å) [PPd₆ octahedron, angles 73 to 124°]"}, "lowest_mixture_of_other_formulas": [{"formula": "BaPd3P", "space_group": "I4_1md", "share_of_atoms": 0.5, "formation_energy_eV_per_atom": -0.837, "structure_is_from": "OQMD"}, {"formula": "BaPd3Bi", "space_group": "I4_1md", "share_of_atoms": 0.5, "formation_energy_eV_per_atom": -0.578, "structure_is_by_analogy": true}], "energy_above_that_mixture_meV_per_atom": 32}, "notes_on_the_results": {"notes": ["The formation energy is relative to bcc Ba, fcc Pd (ferromagnetic in r²SCAN, unlike the real metal; the moments lower that metal by about 10 meV per Pd atom), rhombohedral Bi and black P (measured enthalpies usually start from red P or else from white P, which lies higher).", "No lower state came from starting with parallel spins."]}, "run_times": {"relaxation_and_ground_state": ["The learned potential PET-MAD, first guess at the structure, which DFT may not use (20 atoms): 12 s on 4 vCPUs (AMD EPYC).", "Our DFT code, r²SCAN single point, 2 runs (20 atoms): 31 s (72 k-points, light settings) and 61 s (24 k-points, spin-polarised) on 4 vCPUs (Intel Xeon).", "Our DFT code, r²SCAN single point, 3 runs (20 atoms): from 21 s (72 k-points, spin-polarised, light settings) to 25 s (200 k-points) on 16 vCPUs (Intel Xeon), summing to 67 s.", "Our DFT code, r²SCAN relaxation (20 atoms, 96 k-points, 6 steps): 46 s on 16 vCPUs (Intel Xeon).", "Our DFT code, r²SCAN single point with band energies (20 atoms, 96 k-points, bands at 116 k-points): 41 s on 16 vCPUs (Intel Xeon).", "Our DFT code, r²SCAN single point with density of states (20 atoms, 54 k-points, 432-point k-mesh for the density of states): 59 s on 16 vCPUs (Intel Xeon).", "Our DFT code, r²SCAN+SOC single point with density of states (20 atoms, 54 k-points, 432-point k-mesh for the density of states): 2.3 min on 16 vCPUs (Intel Xeon).", "Together these used 1.7 vCPU-hours."]}}